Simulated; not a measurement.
{"formula": "TaVC2", "space_group": "R-3m", "property": "shifts of the vibrations at Γ with pressure", "method": {"name": "harmonic modes at Γ, from force constants by displacements in r²SCAN, in cells with 2% less and more volume, with the shape and atoms relaxed, in the same magnetic order", "program": "The DFT code, with our own scripts for the modes and their slopes", "known_error": "In our only test on a metal, Sb, the slope was nearly twice the measured one, while in 14 insulators without moments, half of 62 measured slopes, all under 10 cm⁻¹ per GPa, were met within 0.4."}, "notes": ["A Grüneisen parameter is −d ln ν/d ln V, and a slope is that times the frequency over the bulk modulus, both at zero pressure and 0 K.", "In our tests, two codes' Grüneisen parameters differed by up to 0.15 for lines above 170 cm⁻¹, and mostly by up to 0.4 for those from 90 to 150, and none under 90 was compared. For a line near 90 cm⁻¹ that pressure softens fast, they were −5.9 and −4.4.", "In our tests on 20 non-magnetic metals in r²SCAN, 1.5 times the k-points along each axis changed the highest line's Grüneisen parameter by 3% or less in 18, and by 10 and 14% in the other two.", "The magnetic order lowers the symmetry, and so splits some lines. Their means are given.", "The k-points can move a metal's low modes far: in our tests a denser mesh raised one by half in one metal, and made a large imaginary one real in another.", "The values leave out spin–orbit coupling.", "The remaining notes are on the crystal's structure and ground state.", "r²SCAN can give a metal moments that are too large, or that the real one lacks, and can choose the wrong order."], "caution": "Some of these results are doubtful; see the notes after them.", "values": {"highest_mode_slope_cm-1_per_GPa": 2.3, "highest_mode_gruneisen_parameter": 0.94, "least_gruneisen_parameter_of_modes_from_50_cm-1": -0.18, "modes": [{"frequency_cm-1": 124, "symmetry": "Eu", "allowed_in": "infrared", "gruneisen_parameter": 2.6, "slope_cm-1_per_GPa": 1.1, "kinetic_energy_and_motion": "V 72%, Ta 26%"}, {"frequency_cm-1": 223, "symmetry": "A2u", "allowed_in": "infrared", "gruneisen_parameter": -0.18, "slope_cm-1_per_GPa": -0.1, "kinetic_energy_and_motion": "V 74%, Ta 25%"}, {"frequency_cm-1": 529, "symmetry": "A2u", "allowed_in": "infrared", "gruneisen_parameter": 1.79, "slope_cm-1_per_GPa": 3.3, "kinetic_energy_and_motion": "C 89%; stretches Ta–C and V–C"}, {"frequency_cm-1": 543, "symmetry": "Eu", "allowed_in": "infrared", "gruneisen_parameter": 1.59, "slope_cm-1_per_GPa": 3.0, "kinetic_energy_and_motion": "C 88%; stretches V–C and Ta–C"}, {"frequency_cm-1": 618, "symmetry": "Eg", "allowed_in": "Raman", "gruneisen_parameter": 1.34, "slope_cm-1_per_GPa": 2.9, "kinetic_energy_and_motion": "C 100%; stretches Ta–C and V–C"}, {"frequency_cm-1": 707, "symmetry": "A1g", "allowed_in": "Raman", "gruneisen_parameter": 0.94, "slope_cm-1_per_GPa": 2.3, "kinetic_energy_and_motion": "C 100%; stretches Ta–C and V–C"}], "bulk_modulus_GPa": 288, "percent_change_of_axes_for_1_percent_of_volume": {"a": 0.34, "c": 0.32}}, "structure": {"cell": {"a": 3.074, "c": 14.85}, "sites": [["Ta", "3a", 0, 0, 0], ["V", "3b", 0, 0, 0.5], ["C", "6c", 0, 0, 0.2466]], "relaxed_in": "r²SCAN", "starting_structure": "a calculated one from the Alexandria database"}, "ground_state": {"method": "r²SCAN", "program": "dft", "energy_above_hull_meV_per_atom": 62, "magnetic_order": "antiferromagnetic"}, "notes_on_the_results": {"notes": ["If it's really a metal, free electrons largely hide the infrared lines.", "A separate calculation of its harmonic spectrum, by frozen waves, found no imaginary mode at its own wavevectors.", "The remaining notes are on the crystal's structure and ground state.", "In its magnetic order, a distortion strains the crystal by up to 0.2%, which is averaged out in the structure that is given."]}, "run_times": {"this_property": ["r²SCAN relaxation in a fixed cell, 7 runs (8 atoms, 1,008 k-points, spin-polarised): from 14 s to 20 s (both of those: 3 steps) on 16 vCPUs (AMD EPYC), summing to 2.1 min.", "r²SCAN finite-difference Γ-point phonons with their ground state, 3 runs (8 atoms, 1,008 k-points, spin-polarised): 8.7 to 17 min each on 16 vCPUs (Intel Xeon), summing to 37 min.", "Together these used 11 vCPU-hours."]}}